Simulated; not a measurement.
{"formula": "Sr2ZnWO6", "space_group": "I4/m", "property": "quasiparticle band gap", "method": {"name": "G₀W₀ from r²SCAN with the DFT code's correction for the incomplete basis and the self-energy's off-diagonal terms, without phonons or spin–orbit coupling, but for the values that name the coupling", "program": "The DFT code, with the basis correction and the off-diagonal terms from", "known_error": "In our tests on 8 compounds of Zn, G₀W₀ from r²SCAN with the basis correction and the self-energy's diagonal alone missed 4 measured band gaps by 0.3 eV on average (by 11% in the median) and by 0.6 at worst, and was too wide in 3 and too narrow in 1. It lay from 0.13 eV below to 1.20 eV above the 4 measured optical gaps, which excitons can lower, and differed from them by 18% in the median. Spin–orbit coupling was included in those tests. This record also has the off-diagonal terms, which usually narrow the gaps of Zn's oxides. With them and with spin–orbit coupling, in 3 compounds of Zn, G₀W₀ from r²SCAN missed 3 measured band gaps by 0.2 eV on average (by 9% in the median) and by 0.3 at worst, and was too wide in 2 and too narrow in 1."}, "notes": ["For the gap with spin–orbit coupling, each band edge is moved as the coupling moves it in r²SCAN.", "Excitons absorb light below this gap: by some tens of meV in a covalent semiconductor, by up to several tenths of an eV in an oxide, and by 1 to 4 eV where molecular ions or separate groups, such as NO₂⁻ or VO₄³⁻, hold them.", "Coordinates of k are in the reciprocal axes of the conventional cell."], "caution": "Some of these results are doubtful; see the notes after them.", "values": {"band_gap_eV": 5.07, "gap_type": "direct, or nearly so", "valence_top_at": "zone-boundary point k = (0.5, 0.5, 0)", "conduction_bottom_at": "zone-boundary point k = (0.5, 0.5, 0)", "least_direct_gap_eV": 5.07, "numerical_error_eV": 0.25, "quasiparticle_weight_at_valence_top": 0.76, "quasiparticle_weight_at_conduction_bottom": 0.8, "gap_between_the_same_states_in_r²SCAN_eV": 3.69, "gap_between_the_same_states_with_bare_exchange_eV": 13.8, "band_gap_with_spin_orbit_eV": 5.03, "gap_type_with_spin_orbit": "indirect, but nearly direct", "valence_top_with_spin_orbit_at": "Γ", "least_direct_gap_with_spin_orbit_eV": 5.04}, "structure": {"cell": {"a": 5.575, "c": 8.031}, "sites": [["Sr", "4d", 0, 0.5, 0.25], ["Zn", "2a", 0, 0, 0], ["W", "2b", 0, 0, 0.5], ["O", "4e", 0, 0, 0.2609], ["O", "8h", 0.2187, 0.3024, 0]], "relaxed_in": "r²SCAN", "starting_structure": "a calculated one from the Materials Project"}, "ground_state": {"method": "r²SCAN", "program": "dft", "energy_above_hull_meV_per_atom": 0, "band_gap_eV": 3.41, "band_gap_with_spin_orbit_eV": 3.33, "magnetic_order": "none"}, "notes_on_the_results": {"notes": ["Other k-points, in another valley or along a flat band, lie so near an edge in energy that whether the gap is direct is too close to tell. Taken at face value, the valence band is about as high at Γ as at the zone-boundary point k = (0.5, 0.5, 0).", "In r²SCAN the valence-band top is at the zone-boundary point k = (0.5, 0, 0.5), where G₀W₀'s band is too near its own top to tell which is higher.", "In r²SCAN, G₀W₀'s two edge states lie 0.27 eV farther apart than r²SCAN's own band edges.", "On 64 k-points, with the screening and the empty bands cut off at 100 eV, G₀W₀'s gap is an unconverged 4.94 eV between the two states that form the edges with the basis correction, but before the bands mix. Extrapolating the mesh, from 16 and 64 points, changes that by 0.00 eV. The DFT code's own correction for the incomplete basis, taken from two further runs on that finer mesh, one without it and one with it and with the program's own choice of bands and screening cutoff, changes it by +0.12 eV. The self-energy's off-diagonal terms, which let the bands mix, are from one more run on that mesh, and change the gap by +0.01 eV. The numerical error is about ±0.25 eV, mostly from the basis. The basis's share of that error isn't measured for this crystal, but is taken as 40% of the correction, and at least 0.25 eV. That of the mixing isn't estimated, and is left out.", "Where r²SCAN mixes Zn's filled 3d levels into the valence top, the off-diagonal terms can undo part of that and raise the top, though no second code has checked by how much.", "The weights Z, the gaps between the same states and any remark on the bands' order are for the states before they mix.", "The compact d levels of Zn converge very slowly with the basis in GW, so where they form a band edge, the gap rests on the DFT code's correction for that basis, and may be off by a few tenths of an eV. Its accuracy isn't established for Zn, where the error may be larger.", "The quasiparticle equation is linearised, but for the off-diagonal terms' effect, which is the difference between its roots with and without them. The weights Z are from the runs without the basis correction.", "The DFT code gives the quasiparticle levels and their correction for the basis, and our own scripts extrapolate them in k-points and interpolate them onto a denser mesh of k-points."]}, "run_times": {"this_property": ["G₀W₀@r²SCAN quasiparticle energies with their ground state, 2 runs (10 atoms, 324 bands, 100 eV screening cutoff): 12 s (16 k-points) and 39 s (4×4×4 k-mesh) on 4 vCPUs (Intel Xeon).", "r²SCAN single point with band energies (10 atoms, 4×4×4 k-mesh, bands at 7 k-points): 8 s on 4 vCPUs (Intel Xeon).", "G₀W₀@r²SCAN quasiparticle energies without the basis correction, with their ground state (10 atoms, 4×4×4 k-mesh, 324 bands, 100 eV screening cutoff): 86 s on 4 vCPUs (Intel Xeon).", "G₀W₀@r²SCAN quasiparticle energies with the basis correction, with their ground state (10 atoms, 4×4×4 k-mesh, 227 bands, 100 eV screening cutoff): 3.7 min on 4 vCPUs (Intel Xeon).", "G₀W₀@r²SCAN quasiparticle energies with the basis correction and off-diagonal terms, with their ground state (10 atoms, 4×4×4 k-mesh, 227 bands, 100 eV screening cutoff): 3.2 min on 4 vCPUs (Intel Xeon).", "r²SCAN+SOC single point with band energies (10 atoms, 4×4×4 k-mesh, with a search for the band edges over many further k-points): 7 s on 16 vCPUs (Intel Xeon).", "Together these used 39 vCPU-minutes."]}}